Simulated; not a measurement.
{"material": "amorphous Zn₅₃Sn₃₉Ga₈ oxide", "nominal_atomic_percent": {"Ga": 3.29, "O": 58.85, "Sn": 16.05, "Zn": 21.81}, "how_its_cells_were_made": "The learned potential PET-MAD-S 1.6 cooled 6 melts of about 101 atoms (starting temperature 3300 to 3600 K) at 72 to 80 K/ps, with its pressure corrected to DFT's, to 45% of their starting temperature, and then to 300 K in a few ps. VASP, in r²SCAN+rVV10 without spin, then relaxed each glass's atoms and volume at 0 K. Springs kept the hot anions from pairing. So fast a quench leaves more disorder than a real glass has, and the composition may really crystallise or unmix.", "cell": "Number 2 of 6. One cell's values scatter about the glass's.", "atoms_in_the_cell": {"Ga": 2, "O": 59, "Sn": 17, "Zn": 22}, "structure": {"method": "A learned potential's quench, last relaxed in r²SCAN+rVV10 by our DFT code.", "cubic_cell_side_angstrom": 10.675, "positions_angstrom": {"Ga": [[1.34, 2.44, 3.87], [2.67, 10.17, 8.83]], "O": [[5.21, 3.56, 7.48], [1.08, 10.48, 1.47], [5.38, 7.34, 1.3], [5.77, 5.04, 4.45], [8.64, 7.44, 5.01], [8.36, 5.82, 9.45], [10.64, 2.55, 7.59], [5.63, 6.07, 9.46], [3.65, 5.87, 6.67], [8.59, 3.79, 4.04], [7.87, 10.4, 4.88], [5.51, 2.33, 4.59], [2.31, 4.08, 8.43], [4.09, 1.19, 1.95], [5.4, 4.27, 1.89], [0.07, 2.11, 2.46], [9.26, 4.92, 6.64], [6.73, 5.91, 7.04], [1.37, 8.59, 8.58], [8.84, 7.45, 1.72], [0.94, 0.43, 9.41], [2.82, 3.02, 6.03], [8.0, 4.69, 1.18], [5.94, 0.7, 7.5], [7.74, 1.94, 2.39], [6.14, 0.71, 10.27], [0.33, 5.99, 9.89], [8.6, 9.97, 2.24], [8.76, 0.16, 9.13], [2.16, 0.86, 4.25], [0.91, 6.33, 6.82], [9.45, 2.25, 0.19], [2.26, 8.67, 5.6], [2.05, 0.3, 7.05], [3.1, 9.11, 10.54], [9.13, 7.9, 8.09], [7.29, 3.07, 9.18], [0.62, 3.89, 4.83], [6.26, 7.63, 3.78], [3.51, 1.25, 8.89], [5.08, 10.45, 5.06], [10.2, 9.86, 6.72], [10.58, 4.83, 1.68], [1.98, 2.79, 0.27], [3.87, 8.9, 7.98], [7.91, 2.42, 6.49], [6.65, 8.51, 9.94], [1.16, 7.69, 1.79], [2.59, 3.54, 2.96], [10.29, 1.34, 4.9], [3.04, 6.67, 9.14], [0.29, 9.24, 3.84], [3.4, 9.16, 2.96], [0.81, 6.39, 3.99], [4.65, 3.61, 10.1], [6.78, 8.81, 7.25], [3.29, 6.37, 3.46], [2.51, 5.73, 0.8], [10.41, 8.57, 10.53]], "Sn": [[2.53, 7.5, 7.25], [0.94, 10.45, 5.45], [0.61, 1.45, 0.52], [10.34, 9.07, 1.82], [1.71, 5.26, 2.58], [5.13, 6.05, 2.79], [1.99, 8.02, 3.71], [5.42, 2.07, 8.97], [6.64, 1.08, 5.67], [10.24, 9.58, 8.73], [9.2, 3.38, 2.15], [9.67, 3.13, 5.77], [2.03, 2.19, 7.72], [7.19, 7.18, 8.48], [1.7, 7.52, 10.48], [9.39, 5.99, 0.47], [4.18, 5.01, 8.51]], "Zn": [[6.41, 4.51, 0.01], [7.63, 1.23, 0.6], [3.8, 2.97, 1.27], [5.05, 9.63, 6.79], [6.58, 3.44, 3.36], [4.59, 3.86, 5.6], [1.89, 4.75, 6.18], [5.02, 9.02, 3.84], [1.62, 4.49, 10.21], [10.04, 6.07, 8.09], [8.55, 8.94, 6.31], [3.14, 10.33, 1.42], [7.33, 4.15, 7.51], [7.13, 8.06, 1.06], [7.99, 8.66, 3.66], [4.05, 1.1, 3.87], [10.12, 6.23, 5.32], [8.98, 0.76, 3.55], [6.95, 10.17, 8.89], [4.67, 7.8, 10.17], [7.02, 6.34, 5.24], [9.05, 2.1, 8.79]]}}, "density": {"method": "The volume that VASP's r²SCAN+rVV10 gave after the learned potential's quench.", "known_error": "It was 4% from the measured density (root mean square) in 45 oxide glasses and dense films.", "g_per_cm3": 6.2}, "thermal_conductivity": {"method": "Calculated by the harmonic theory of Allen and Feldman, in r²SCAN+rVV10 without spin, by our plane-wave PAW DFT code. That relaxed the cell's atoms again at its volume, to 0.003 eV/Å, and found its force constants by perturbation theory, at 500 eV and Γ. They were interpolated to 4×4×4 wavevectors, with the long-ranged forces of the Born charges. A mode's diffusivity sums its couplings to the others by the heat flux, and we gave that sum's delta function a Gaussian's standard deviation of 1 meV, which is four spacings of the lower half of the modes. The modes have Bose–Einstein statistics, and the structure is frozen at every temperature. Anharmonicity, the long free paths of sound waves, any electrons' heat and a film's interfaces are left out.", "known_error": "It usually reads low, and it failed its check on films. For about 55 bulk oxide glasses at room temperature, it gave a median 0.8 of the measured value, and 0.65 to 1.1 for eight in ten. About a quarter of those were measured as diffusivities, which we multiplied by our own heat capacities. For 19 oxide and nitride films the median was 0.8 too, but that range was 0.5 to 1.6, and it predicted the changes between one laboratory's films no better than assuming none. In–Zn and In–Ga–Zn oxides read 0.45 to 0.75, and no oxide of Hf or Zr could be checked. Other temperatures are nearly unchecked, and the cold values can be much lower still, as Si₃N₄'s was at 100 K.", "at_300_k_w_per_m_k": 0.858, "along_x_y_and_z_at_300_k_w_per_m_k": [0.817, 0.912, 0.845], "by_temperature_w_per_m_k": {"100 K": 0.473, "150 K": 0.628, "200 K": 0.734, "250 K": 0.807, "300 K": 0.858, "400 K": 0.919, "500 K": 0.951, "600 K": 0.971}}, "dielectric_response": {"method": "Perturbation theory in r²SCAN+rVV10 by our DFT code, on a shifted 2×2×2 mesh, with the ions' part from the harmonic modes at Γ. One soft mode can dominate that part in a cell.", "known_error": "These weren't themselves checked against measurements. In 356 oxide cells both constants were a median 2% above those of a method in VASP, whose static constant erred by about 25% against measured oxides. That one was 1.6 to 1.8 times too high for five of nine films with much La or Zr, and only 0.4 to 0.6 of the four highest measured constants, those of Nb₂O₅, SrTa₂O₆, LaLuO₃ and a bismuth borate.", "electronic_dielectric_constant": 4.25, "static_dielectric_constant": 16.9, "mean_born_charges_e": {"Ga": 3.13, "O": -2.07, "Sn": 3.96, "Zn": 2.2}}, "run_times": ["r²SCAN+rVV10 relaxation, perturbation theory with a field and Allen–Feldman sums in our DFT code (100 atoms): 660 s on 16 vCPUs (AMD EPYC)."]}